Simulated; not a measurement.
{"formula": "CsRb2K3Cl6", "space_group": "C2/m", "property": "refractive index and optical absorption", "method": {"name": "r²SCAN+rVV10 by independent particles, moved to HSE06's gap, without excitons, local fields, phonons or spin–orbit coupling", "program": "dft", "known_error": "In our tests on 54 crystals with direct gaps over 1.2 eV, it missed the refractive index measured below the gap by 3% on average, while Abbe numbers were about a quarter too high, and absorption near the edge was often only half the measured."}, "notes": ["The onsets rest on HSE06's gap, which is too narrow in such halides, and leave out excitons, which lower a real edge and so take back part of that error. In our tests on five, that gap lay from 1.5 eV under the measured edge of absorption to 0.3 above it.", "The remaining notes are on the crystal's structure and ground state.", "The gap of a halide in r²SCAN+rVV10 is typically 25 to 35% too narrow, by our tests."], "values": {"refractive_index_at_long_wavelengths": 1.55, "electronic_permittivity": 2.41, "refractive_index_at_589_nm": 1.57, "birefringence_at_long_wavelengths": 0.001, "birefringence_at_589_nm": 0.002, "abbe_number": 50, "onset_of_direct_absorption_at_1_per_μm_eV": 6.41, "onset_above_band_gap_eV": 0.03, "onset_of_direct_absorption_at_10_per_μm_eV": 7.19, "direct_absorption_at_589_nm_per_μm": 0, "efficiency_of_an_ideal_solar_cell_0.5_μm_thick_by_direct_absorption_percent": 0.0}, "structure": {"cell": {"a": 19.944, "b": 4.544, "c": 9.176, "beta": 103.82}, "sites": [["Cs", "2a", 0, 0, 0], ["Rb", "4i", 0.3326, 0, 0.6655], ["K", "2c", 0, 0, 0.5], ["K", "4i", 0.3339, 0, 0.169], ["Cl", "4i", 0.164, 0, 0.5897], ["Cl", "4i", 0.1739, 0, 0.0781], ["Cl", "4i", 0.4973, 0, 0.2701]], "relaxed_in": "r²SCAN+rVV10", "starting_structure": "a calculated one from the Alexandria database"}, "ground_state": {"method": "r²SCAN+rVV10", "program": "dft", "energy_above_hull_meV_per_atom": 17, "magnetic_order": "none"}, "notes_on_the_results": {"notes": ["Every transition is moved up by 0.81 eV, which makes the least direct gap 6.38 eV, as in HSE06. That is also its band gap.", "The transition across r²SCAN+rVV10's least direct gap, at Γ, is allowed: its Kane energy 2|p|²/m is 5.80 eV, as a mean over polarisations. That is summed over the 3 transitions within about 0.03 eV of the lowest.", "The polarisations' onsets lie close together: their spread, from where one reaches 1 per μm to where all do, is 0.03 eV.", "Up to 13 eV, the mean ε₂, smoothed by 0.1 eV, has peaks of 3.4 at 9.2 eV and 3.3 at 11.7 eV."]}, "run_times": {"this_property": ["HSE06 single point with band energies (12 atoms, 15 k-points, bands at 5 k-points): 12 s on 16 vCPUs (Intel Xeon).", "r²SCAN+rVV10 single point with independent-particle optics (12 atoms, 36 k-points, 124 bands, k·p interpolation between the k-points): 29 s on 4 vCPUs (AMD EPYC).", "r²SCAN+rVV10 single point with independent-particle optics (12 atoms, 36 k-points, 1 k-point for the optics, 43 empty bands): 20 s on 4 vCPUs (AMD EPYC).", "Together these used 6.5 vCPU-minutes."]}}